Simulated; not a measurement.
{"material": "amorphous Ga₁₃Se₅₅Te₃₂", "nominal_atomic_percent": {"Ga": 13.0, "Se": 55.0, "Te": 32.0}, "how_its_cells_were_made": "A learned potential (a NEP) cooled 6 melts of about 100 atoms (starting temperature 1200 K) at 0.7 K/ps, under 0.3 GPa, and another, PET-MAD, annealed them. VASP, in r²SCAN+rVV10 without spin, then relaxed each glass's atoms and volume at 0 K. The melts were cooled under a load, which was chosen to bring six trial glasses near their measured densities. So fast a quench leaves more disorder than a real glass has, and the composition may really crystallise or unmix.", "cells": 6, "density": {"method": "The volume that VASP's r²SCAN+rVV10 gave after the learned potential's quench.", "known_error": "It was about 4% under the measured density in 32 chalcogenide glasses and films.", "g_per_cm3": 4.97}, "thermal_conductivity": {"method": "Calculated by the harmonic theory of Allen and Feldman, in r²SCAN+rVV10 without spin, by our plane-wave PAW DFT code. That relaxed each cell's atoms again at its volume, to 0.003 eV/Å, and found its force constants by perturbation theory, at 420 eV and Γ. They were interpolated to 4×4×4 wavevectors, with the long-ranged forces of the Born charges. Those forces are left out in cells 2, 3, 4, 5 and 6, where the filled and empty levels at that k-point, which may be a defect's, lie within 0.5 eV, and the levels there are smeared by 0.05 eV. A mode's diffusivity sums its couplings to the others by the heat flux, and we gave that sum's delta function a Gaussian's standard deviation of 0.32 to 0.35 meV, which is four spacings of the lower half of the modes. The modes have Bose–Einstein statistics, and the structure is frozen at every temperature. Anharmonicity, the long free paths of sound waves, any electrons' heat and a film's interfaces are left out.", "known_error": "It usually reads low, and it failed its check on changes. For about 35 chalcogenide glasses and films at room temperature, it gave a median of about 0.75 of the measured value, and 0.6 to 1.15 for eight in ten. Most bulk selenides read about 0.7, as did Ge₂Sb₂Te₅, the best-measured film, while one laboratory's films and two Te-rich glasses mostly read high. It followed the changes among bulk Ge–Ga–Se glasses, but among like tellurides it did worse than assuming none. Other temperatures are unchecked, and many such glasses soften or crystallise below 600 K.", "numerical_tests": "In tests on about ten chalcogenide cells, another k-point moved the value at 300 K by up to 4%, and the recommended 500 eV by about 1% at most. Leaving out the Born charges' forces lowered it by 2 to 6%. VASP's force constants, with our own sum, gave 7% more in one cell. Twice the atoms moved GeSe₂'s by −1 ± 3%.", "at_300_k_w_per_m_k": 0.137, "its_standard_error_over_the_cells": 0.002, "by_cell_at_300_k_w_per_m_k": {"1": 0.135, "2": 0.137, "3": 0.142, "4": 0.13, "5": 0.144, "6": 0.135}, "thermal_diffusivity_at_300_k_mm2_per_s": 0.107, "by_temperature_w_per_m_k": {"100 K": 0.127, "150 K": 0.133, "200 K": 0.135, "250 K": 0.136, "300 K": 0.137, "400 K": 0.138, "500 K": 0.138, "600 K": 0.138}}, "minimum_thermal_conductivity": {"method": "Cahill and Pohl's formula, for comparison, with the speeds of sound from Voigt's averages of VASP's r²SCAN+rVV10 elastic constants. For those a learned potential proposed how the ions follow a strain.", "known_error": "It reads high. For about 35 chalcogenides, the value at 300 K was a median 1.3 times the measured one, and 1.1 to 2.1 for eight in ten. Such cells' Young's moduli average about 14% under the measured ones, so the speeds are probably a little low.", "longitudinal_and_transverse_speeds_km_per_s": [2.21, 1.19], "at_300_k_w_per_m_k": 0.25, "at_high_temperature_w_per_m_k": 0.26}, "thermodynamics": {"method": "Our harmonic sums over the same r²SCAN+rVV10 modes of our DFT code, at constant volume.", "known_error": "They weren't checked against measurements. They leave out anharmonicity, expansion, the glass transition and the configurational entropy.", "heat_capacity_j_per_g_k": {"100 K": 0.201, "150 K": 0.232, "200 K": 0.246, "250 K": 0.253, "300 K": 0.257, "400 K": 0.261, "500 K": 0.264, "600 K": 0.265}, "vibrational_entropy_at_300_k_j_per_k_and_mole_of_atoms": 44.7, "zero_point_energy_mev_per_atom": 22.8}, "vibrations": {"method": "Our sums over the same harmonic r²SCAN+rVV10 modes and Allen–Feldman diffusivities of our DFT code, with the cells pooled. A participation ratio is 1 where all atoms share a mode's energy equally.", "known_error": "They weren't checked against measurements. In four cells of various glasses, VASP's wavenumbers agreed within about 5 cm⁻¹ (root mean square). So small a cell describes the lowest band poorly, and overstates a localised mode's participation ratio.", "columns": ["per cent of the modes", "their mean diffusivity in mm²/s", "per cent of the conductivity at 300 K", "their mean participation ratio at Γ", "per cent of the infrared intensity at Γ, by the Born charges of cell 1"], "by_wavenumber_per_cm": {"0 to 20": [3.1, 0.42, 12.7, 0.32, 0.4], "20 to 40": [10.3, 0.263, 26.3, 0.43, 2.6], "40 to 60": [12.5, 0.185, 22.4, 0.45, 5.2], "60 to 80": [12.5, 0.133, 16.0, 0.44, 5.8], "80 to 100": [11.5, 0.098, 10.9, 0.39, 8.2], "100 to 120": [8.3, 0.062, 4.9, 0.3, 7.5], "120 to 140": [4.1, 0.031, 1.2, 0.15, 7.0], "140 to 160": [3.4, 0.016, 0.5, 0.07, 6.4], "160 to 180": [5.8, 0.02, 1.1, 0.11, 7.7], "180 to 200": [6.6, 0.021, 1.3, 0.13, 7.5], "200 to 220": [6.4, 0.018, 1.0, 0.12, 9.4], "220 to 240": [6.6, 0.017, 1.0, 0.11, 15.7], "240 to 260": [4.5, 0.012, 0.5, 0.1, 3.1], "260 to 280": [2.8, 0.009, 0.2, 0.07, 10.0], "280 to 300": [1.4, 0.007, 0.1, 0.07, 3.2], "300 to 320": [0.1, 0.0, 0.0, 0.06, 0.3]}}, "run_times": ["r²SCAN+rVV10 relaxation, perturbation theory with a field and Allen–Feldman sums in our DFT code (96 atoms): 3,834 s on 16 vCPUs (AMD EPYC).", "r²SCAN+rVV10 relaxation, perturbation theory and Allen–Feldman sums in our DFT code, 5 runs (98 to 102 atoms): 3,390 to 5,177 s each on 16 vCPUs (AMD EPYC)."]}